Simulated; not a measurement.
{"formula": "La4CrOS6", "space_group": "Cm", "property": "electronic permittivity and Born charges", "method": {"name": "HSE06 perturbation theory, with the ions held, on the structure from r²SCAN, in its magnetic order", "program": "dft", "known_error": "In our tests of HSE06 on 15 magnetic insulators, beside four in which it gave no value or didn't finish, the electronic permittivity was typically 6% from the measured one, and no crystal's mean error was much over 10%, except in two compounds of Eu, whose values were 20 and 51% too high."}, "notes": ["The indices and the reflectance, at normal incidence, hold well below the gap and above the vibrations, and the polarisability is by Clausius and Mossotti's relation. A single permittivity is a mean over directions, and the single index and the reflectance follow from the mean electronic permittivity. The principal indices are listed lowest first, and the birefringence is their spread.", "Tensors have x along a and y in the plane of a and b, and a Born tensor is that of the atom at its site's listed position, with a row for each direction of the field. An element's sites are numbered in the structure's order.", "The remaining notes are on the crystal's structure and ground state.", "r²SCAN can choose the wrong magnetic order, or give one to a crystal that really has none.", "r²SCAN puts the magnetic metals Cr, Fe and Co too low in energy beside many of their compounds, so this crystal's energy above the hull may be too high."], "caution": "Some of these results are doubtful; see the notes after them.", "values": {"electronic_permittivity": 6.41, "refractive_index": 2.53, "principal_refractive_indices": [2.517, 2.518, 2.56], "birefringence": 0.044, "reflectance_below_the_gap": 0.188, "electronic_polarisability_Å3_per_formula_unit": 41.0, "electronic_permittivity_tensor": [[6.33, 0, -0.01], [0, 6.34, 0], [-0.01, 0, 6.55]], "born_charges_e": [{"site": "La1", "mean": 4.18, "tensor": [[4.76, 0, -0.19], [0, 3.91, 0], [0.1, 0, 3.86]]}, {"site": "La2", "mean": 4.37, "tensor": [[4.13, 0, 0.09], [0, 4.18, 0], [0.14, 0, 4.8]]}, {"site": "La3", "mean": 4.37, "tensor": [[4.17, 0, 0.06], [0, 4.15, 0], [0.01, 0, 4.79]]}, {"site": "La4", "mean": 4.29, "tensor": [[4.79, 0, 0.16], [0, 4.03, 0], [-0.18, 0, 4.05]]}, {"site": "La5", "mean": 4.28, "tensor": [[4.13, 0.32, 0.09], [0.26, 4.71, 0.22], [-0.1, -0.09, 3.99]]}, {"site": "La6", "mean": 4.22, "tensor": [[4.27, -0.4, -0.15], [-0.44, 4.51, 0.2], [0, -0.09, 3.88]]}, {"site": "Cr1", "mean": 1.71, "tensor": [[1.19, 0, 0.07], [0, 1.34, 0], [0.02, 0, 2.61]]}, {"site": "Cr2", "mean": 1.8, "tensor": [[1.49, 0, 0.12], [0, 1.25, 0], [-0.02, 0, 2.66]]}, {"site": "O1", "mean": -3.36, "tensor": [[-3.27, 0, 0.07], [0, -3.3, 0], [0.13, 0, -3.51]]}, {"site": "O2", "mean": -3.36, "tensor": [[-3.25, 0, -0.02], [0, -3.32, 0], [0.02, 0, -3.52]]}, {"site": "S1", "mean": -2.72, "tensor": [[-2.74, 0, -0.04], [0, -2.68, 0], [0.09, 0, -2.74]]}, {"site": "S2", "mean": -2.69, "tensor": [[-2.63, 0, -0.11], [0, -2.77, 0], [-0.21, 0, -2.66]]}, {"site": "S3", "mean": -2.52, "tensor": [[-2.44, 0, -0.46], [0, -2.58, 0], [-0.29, 0, -2.55]]}, {"site": "S4", "mean": -2.48, "tensor": [[-2.55, 0, 0.19], [0, -2.35, 0], [-0.04, 0, -2.54]]}, {"site": "S5", "mean": -2.72, "tensor": [[-2.61, -0.01, 0], [-0.02, -2.78, 0.02], [0.06, -0.08, -2.76]]}, {"site": "S6", "mean": -2.7, "tensor": [[-2.73, -0.04, -0.04], [0, -2.65, 0.05], [-0.08, 0.14, -2.71]]}, {"site": "S7", "mean": -2.44, "tensor": [[-2.46, 0.09, -0.11], [0.08, -2.34, -0.4], [0.04, -0.33, -2.51]]}, {"site": "S8", "mean": -2.43, "tensor": [[-2.42, -0.03, 0.24], [0.02, -2.37, -0.15], [0.2, 0.03, -2.51]]}]}, "structure": {"cell": {"a": 16.505, "b": 9.488, "c": 6.832, "beta": 92.08}, "sites": [["La", "2a", 0, 0, 0], ["La", "2a", 0.1329, 0, 0.4745], ["La", "2a", 0.472, 0, 0.9757], ["La", "2a", 0.6052, 0, 0.5129], ["La", "4b", 0.2062, 0.2025, 0.0105], ["La", "4b", 0.4031, 0.2068, 0.5052], ["Cr", "2a", 0.7992, 0, 0.6716], ["Cr", "2a", 0.8016, 0, 0.1741], ["O", "2a", 0.1379, 0, 0.1301], ["O", "2a", 0.4704, 0, 0.6307], ["S", "2a", 0.2708, 0, 0.7295], ["S", "2a", 0.3356, 0, 0.2245], ["S", "2a", 0.6804, 0, 0.9321], ["S", "2a", 0.9247, 0, 0.3815], ["S", "4b", 0.0382, 0.2934, 0.2317], ["S", "4b", 0.0675, 0.2056, 0.729], ["S", "4b", 0.2436, 0.3217, 0.4196], ["S", "4b", 0.3615, 0.3225, 0.8951]], "relaxed_in": "r²SCAN", "starting_structure": "a guess, made by putting other elements into a known structure and scaling its cell"}, "ground_state": {"method": "r²SCAN", "program": "dft", "energy_above_hull_meV_per_atom": 31, "magnetic_order": "ferrimagnetic"}, "notes_on_the_results": {"notes": ["Where the gap without exact exchange is narrow or closed, as it is here, HSE06's electronic permittivity can be far off.", "The structure's stability wasn't tested in HSE06. In r²SCAN a vibration at Γ is imaginary, at 73i cm⁻¹.", "The remaining notes are on the crystal's structure and ground state.", "The crystal's relaxation began in space group P6_3mc with 24 atoms in the primitive cell, and didn't keep that symmetry.", "Its opposed Cr moments are equal, as in an antiferromagnet, and it counts as ferrimagnetic only because no symmetry relates their sites.", "Against the structure on which the magnetic orders were first compared, the lowest one's relaxation strains the crystal by up to 2.1% and shifts atoms by up to 0.18 Å.", "Without a U, the gap in r²SCAN of a compound with moments on an open d shell can be several times too narrow."]}, "run_times": {"this_property": ["HSE06 single point (24 atoms, 18 k-points, spin-polarised): 1.7 min on 16 vCPUs (Intel Xeon).", "HSE06 DFPT permittivity and Born charges with their ground state (24 atoms, 18 k-points, further k-points of its own for the field's response, spin-polarised): 15 min on 32 vCPUs (Intel Xeon).", "Together these used 8.3 vCPU-hours."]}}